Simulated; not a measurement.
{"material": "amorphous C₅₄H₂₆Si₂₀ at 1.998 g/cm³", "nominal_atomic_percent": {"C": 54.0, "H": 26.0, "Si": 20.0}, "how_its_cells_were_made": "Learned potentials (NEPs) cooled 6 melts of about 123 atoms (starting temperature 3700 to 4000 K) at 8 to 35 K/ps, at the stated density. Of several coolings of each, the amorphous one of lowest energy was annealed by the learned potential PET-MAD. The amorphous ones were 5 from NEP89 and 1 from the NEP fitted to PBEsol. VASP, in r²SCAN+rVV10 without spin, then relaxed each glass's atoms at 0 K. Springs hindered gas molecules from forming while it was hot. The density is an input. So fast a quench leaves far more dangling bonds than a real film has, and the composition may really crystallise or unmix.", "cell": "Number 6 of 6. One cell's values scatter about the glass's.", "atoms_in_the_cell": {"C": 67, "H": 32, "Si": 25}, "structure": {"method": "A learned potential's quench, last relaxed in r²SCAN+rVV10 by our DFT code.", "cubic_cell_side_angstrom": 10.855, "positions_angstrom": {"C": [[5.64, 3.78, 7.9], [3.14, 5.24, 2.16], [9.76, 1.58, 4.9], [2.44, 5.81, 0.95], [10.1, 5.78, 8.01], [2.48, 5.47, 7.94], [3.27, 5.92, 6.91], [2.59, 0.44, 9.74], [10.54, 6.97, 4.59], [0.91, 2.43, 3.87], [2.69, 1.01, 2.13], [0.31, 6.69, 9.95], [4.2, 2.75, 5.19], [5.46, 3.22, 4.84], [3.61, 5.07, 5.77], [1.72, 0.12, 2.99], [3.08, 6.43, 10.77], [1.2, 0.96, 4.22], [7.84, 6.68, 7.7], [8.51, 7.57, 3.13], [3.37, 3.62, 5.96], [10.54, 5.33, 9.44], [4.09, 10.6, 7.45], [4.53, 4.71, 2.12], [6.63, 7.89, 0.47], [2.0, 3.06, 3.33], [10.13, 7.91, 5.52], [7.91, 3.02, 8.01], [9.1, 6.91, 8.19], [10.39, 0.83, 6.23], [10.47, 2.9, 4.43], [0.6, 5.94, 5.26], [6.06, 4.98, 7.29], [0.09, 1.97, 8.44], [7.4, 4.04, 2.58], [3.71, 0.68, 8.67], [4.3, 9.31, 2.27], [4.58, 6.42, 10.74], [4.32, 2.72, 0.32], [6.8, 6.67, 1.34], [1.74, 1.94, 6.5], [8.45, 0.24, 8.74], [10.78, 0.45, 4.82], [8.36, 9.56, 6.33], [2.0, 4.1, 7.93], [2.27, 1.08, 5.34], [10.17, 4.4, 1.53], [2.38, 3.2, 6.87], [8.34, 4.26, 7.54], [8.32, 8.68, 4.1], [3.14, 2.12, 3.1], [2.05, 4.5, 3.0], [7.42, 5.33, 7.47], [7.05, 7.0, 2.81], [6.57, 2.85, 8.33], [9.42, 6.55, 3.8], [9.69, 4.61, 7.16], [5.88, 7.74, 3.24], [3.54, 1.57, 4.56], [0.07, 9.6, 8.47], [8.94, 8.7, 5.29], [1.24, 3.07, 0.18], [9.08, 2.65, 10.57], [4.81, 7.84, 2.27], [8.95, 5.34, 4.3], [5.38, 7.21, 0.96], [0.5, 1.65, 7.02]], "H": [[7.66, 9.0, 6.95], [8.56, 10.5, 9.65], [0.85, 10.62, 2.42], [3.59, 1.69, 8.28], [0.12, 0.34, 10.74], [10.43, 10.34, 4.46], [2.8, 10.35, 10.27], [4.59, 3.53, 7.91], [3.76, 9.45, 1.32], [7.78, 10.38, 5.89], [8.1, 2.4, 0.14], [6.84, 7.79, 10.26], [3.61, 0.44, 1.93], [5.13, 10.03, 2.3], [5.04, 2.09, 10.64], [7.41, 0.24, 8.43], [4.47, 9.65, 7.83], [7.05, 7.43, 7.71], [6.23, 1.95, 8.83], [4.26, 0.75, 4.41], [0.41, 6.79, 0.18], [5.18, 5.25, 2.81], [7.51, 9.36, 3.91], [6.91, 8.85, 0.89], [8.56, 0.0, 2.88], [5.81, 8.27, 4.18], [4.95, 0.25, 6.98], [4.65, 0.7, 9.24], [8.92, 7.89, 2.16], [9.19, 8.61, 10.48], [4.94, 6.73, 9.75], [3.6, 6.96, 6.88]], "Si": [[0.8, 3.6, 9.22], [9.56, 10.42, 7.4], [9.25, 3.87, 2.99], [2.77, 10.17, 6.09], [2.62, 1.83, 0.31], [6.51, 2.57, 3.41], [0.3, 6.95, 6.79], [10.41, 2.5, 1.01], [9.12, 1.94, 8.89], [5.51, 4.98, 5.5], [3.13, 7.1, 3.01], [2.07, 6.82, 9.25], [1.09, 4.6, 1.38], [10.02, 8.12, 9.35], [1.55, 8.69, 7.68], [5.02, 4.54, 0.3], [8.6, 1.39, 3.43], [10.24, 4.5, 5.47], [2.82, 9.45, 3.55], [0.74, 0.34, 9.36], [7.15, 5.39, 3.86], [4.61, 2.85, 2.2], [9.25, 4.54, 10.73], [2.24, 5.61, 4.5], [7.2, 4.9, 0.88]]}}, "density": {"method": "It's an input.", "g_per_cm3": 2.0}, "pressure": {"method": "The static pressure at that density, in r²SCAN+rVV10 by our DFT code.", "known_error": "It was within 1.5 GPa of VASP's in 19 films. It depends on the quench, and isn't a prediction of a deposited film's stress.", "gpa": 0.0}, "thermal_conductivity": {"method": "Calculated by the harmonic theory of Allen and Feldman, in r²SCAN+rVV10 without spin, by our plane-wave PAW DFT code. That relaxed the cell's atoms again at its volume, to 0.003 eV/Å, and found its force constants by perturbation theory, at 500 eV and the k-point (¼, ¼, ¼). They were interpolated to 4×4×4 wavevectors. The long-ranged forces of the Born charges are left out in this cell, where the filled and empty levels at that k-point, which may be a defect's, lie within 0.5 eV, and the levels there are smeared by 0.05 eV. A mode's diffusivity sums its couplings to the others by the heat flux, and we gave that sum's delta function a Gaussian's standard deviation of 2 meV, which is four spacings of the lower half of the modes. The modes have Bose–Einstein statistics, and the structure is frozen at every temperature. Anharmonicity, the long free paths of sound waves, any electrons' heat and a film's interfaces are left out.", "known_error": "It failed its check, and can read far too low. For 17 films of silicon nitride, silicon and carbon at room temperature, it gave a median 0.7 of the measured value, and 0.4 to 1.0 for eight in ten. It told them apart no better than one constant does. Hydrogenated silicon came out at a third of the measured value, and a bulk diamond-like carbon at under a tenth. Three carbon films read 0.8 to 1.5 at room temperature, and 0.4 to 0.9 at 100 K.", "at_300_k_w_per_m_k": 0.624, "along_x_y_and_z_at_300_k_w_per_m_k": [0.658, 0.601, 0.614], "by_temperature_w_per_m_k": {"100 K": 0.279, "150 K": 0.413, "200 K": 0.508, "250 K": 0.576, "300 K": 0.624, "400 K": 0.687, "500 K": 0.723, "600 K": 0.745}}, "run_times": ["r²SCAN+rVV10 relaxation, perturbation theory and Allen–Feldman sums in our DFT code (124 atoms): 564 s on 16 vCPUs (AMD EPYC)."]}